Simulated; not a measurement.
{"formula": "C4H16Fe3N4Se4", "space_group": "C2/c", "property": "effective masses", "method": {"name": "r²SCAN+rVV10 without spin–orbit coupling or phonons, as the bare bands' conductivity masses, averaged over each edge's carriers at 300 K", "program": "The DFT code and BoltzTraP2 26.3.1"}, "notes": ["A carrier's mass is the harmonic mean over directions.", "The distance to the next band is the least at one k-point, among the states within 0.1 eV of the edge.", "The moments are held in their order, which a real crystal may have lost at 300 K. Another order, even of nearly the same energy, can halve or double a heavy mass.", "Values are capped at 50 mₑ. A heavier mass is only rough, and the interpolation's noise can make it far too light.", "The remaining notes are on the crystal's structure and ground state.", "Without a U, the gap in r²SCAN+rVV10 of a compound with moments on an open d shell can be several times too narrow.", "r²SCAN+rVV10 can choose the wrong magnetic order, or give one to a crystal that really has none."], "caution": "Some of these results are doubtful; see the notes after them.", "values": {"electron_mass_mₑ": 13, "electron_masses_by_direction_mₑ": {"at 2° from c": 5.9, "along b": 25, "at 2° from the normal to the bc plane": 36}, "electron_density_of_states_mass_mₑ": 7.5, "effective_density_of_conduction_states_at_300_K_per_cm3": 5.2e+20, "distance_to_the_next_conduction_band_of_its_spin_eV": 0.0, "hole_mass_mₑ": "over 50", "hole_masses_by_direction_mₑ": {"along c": "over 50", "along b": "over 50", "normal to the bc plane": "over 50"}, "hole_density_of_states_mass_mₑ": 20, "effective_density_of_valence_states_at_300_K_per_cm3": 2.2e+21, "distance_to_the_next_valence_band_of_its_spin_eV": 0.0}, "structure": {"cell": {"a": 16.999, "b": 7.831, "c": 11.657, "beta": 121.47}, "sites": [["N", "8f", 0.1478, 0.0543, 0.953], ["N", "8f", 0.2428, 0.1332, 0.8235], ["H", "8f", 0.0677, 0.0751, 0.7437], ["H", "8f", 0.0812, 0.1386, 0.3024], ["H", "8f", 0.0933, 0.1032, 0.9567], ["H", "8f", 0.1748, 0.0864, 0.2014], ["H", "8f", 0.1734, 0.043, 0.5208], ["H", "8f", 0.2018, 0.2091, 0.7427], ["H", "8f", 0.1951, 0.378, 0.1694], ["H", "8f", 0.2485, 0.1231, 0.3769], ["Fe", "4c", 0.25, 0.25, 0], ["Fe", "8f", 0.0016, 0.4863, 0.6242], ["C", "8f", 0.116, 0.016, 0.3182], ["C", "8f", 0.1981, 0.035, 0.3014], ["Se", "8f", 0.0128, 0.2633, 0.498], ["Se", "8f", 0.1288, 0.4825, 0.8473]], "relaxed_in": "r²SCAN+rVV10", "starting_structure": "a measured one from the Crystallography Open Database"}, "ground_state": {"method": "r²SCAN+rVV10", "program": "dft", "energy_above_hull_meV_per_atom": 52, "magnetic_order": "antiferromagnetic"}, "notes_on_the_results": {"notes": ["Holes: 150 mₑ along c, 310 along b and 1100 normal to the bc plane, with a harmonic mean of 280. Their density-of-states mass, with all bands and valleys, is 20.0 mₑ. At the edge's own wavevector, the next band of its spin lies 0.03 eV lower. Among the states within 0.1 eV of the edge, that vertical distance falls to zero.", "HSE06 puts a band edge in another valley, so the masses may differ from these.", "The gap of these bands, 0.67 eV, is well under HSE06's, 2.21, but HSE06 can overstate the gaps of such compounds, so either may be the nearer.", "The magnetic cell is twice as large as the crystal's primitive cell. That folds the bands, so the next band can be the same one, brought from another wavevector."], "on_the_method": {"known_error": "We have no test on magnets or on bands as narrow as its electrons' and holes', whose masses depend strongly on the functional, and whose real carriers often hop as small polarons."}}, "run_times": {"this_property": ["r²SCAN+rVV10 single point with band energies, 8 runs (124 atoms, 36 k-points, spin-polarised): from 93 s (bands at 18 k-points) to 8.8 min (bands at 160 k-points) on 16 vCPUs (AMD EPYC), summing to 43 min.", "BoltzTraP2, band interpolation and Boltzmann transport (124 atoms, 46 bands, 84 irreducible k-points): 5 s on 4 vCPUs (Intel Xeon).", "Together these used 11 vCPU-hours."]}}